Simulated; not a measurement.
{"formula": "GdPt2In", "space_group": "P6_3/mmc", "property": "magnetic moments under pressure", "method": {"name": "r²SCAN, from cells of slightly less and more volume with the shape and atoms relaxed, at 0 K", "program": "dft", "known_error": "In our tests of r²SCAN on three strongly magnetic metals, the net moment's fall with pressure was within 12% of the measured one in two of them, but three times too small in YFe₂, and in 29 crystals whose d ln m/d ln V was 1 or more, another meta-GGA found no magnetic order in half, and typically differed by a factor of two in the rest."}, "notes": ["The values leave out spin–orbit coupling.", "The remaining notes are on the crystal's structure and ground state.", "r²SCAN can choose the wrong magnetic order in a metal."], "caution": "The crystal's structure or ground state is in some doubt; see the notes after the results.", "values": {"log_moment_slope_with_log_volume": 0.06, "hydrostatic_bulk_modulus_GPa": 130}, "structure": {"cell": {"a": 4.564, "c": 9.092}, "sites": [["Gd", "2c", "1/3", "2/3", 0.25], ["Pt", "4f", "1/3", "2/3", 0.5899], ["In", "2a", 0, 0, 0]], "relaxed_in": "r²SCAN", "starting_structure": "a calculated one from the Materials Project"}, "ground_state": {"method": "r²SCAN", "program": "dft", "energy_above_hull_meV_per_atom": 0, "magnetic_order": "ferromagnetic", "kind_of_order_is_decided_in_this_method": false}, "notes_on_the_results": {"notes": ["With 2% less and more volume (steps of 0.02 in ln V), and the shape and atoms relaxed, in the same magnetic order, the pressure changes by +2.72 and −2.47 GPa, which is a bulk modulus of 130 GPa. Each 1% of volume changes a by 0.27% and c by 0.45%.", "The integral of the spin density's size, which is 1.84 μB per atom, changes by −0.13% when squeezed and by +0.11% when stretched, so d ln m/d ln V is 0.06. The net moment changes by −0.004 and +0.003 μB per formula unit.", "The remaining notes are on the crystal's structure and ground state.", "The magnetic order is undecided, since the lowest states are too close to rank with confidence."]}, "run_times": {"this_property": ["r²SCAN relaxation in a fixed cell, 5 runs (8 atoms, 726 k-points, spin-polarised): from 15 s (1 step) to 45 s (3 steps) on 16 vCPUs (Intel Xeon), summing to 2.4 min."]}}